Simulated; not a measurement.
{"title": "On amorphous AlOF, HBr hands one Br to one Al atom, and leaves with one of the surface's halogen atoms", "sort": "barrier of a ligand exchange", "process": "A model of a step in thermal atomic layer etching. Materials and reagents are varied systematically, so this pair needn't be a known or workable etch.", "equation": "F* + HBr → Br* + HF", "notation": "A star marks what is bound to the surface. Each gas is the one written molecule, though some would condense or form dimers, as those of Al and Ga do strongly.", "surface": "amorphous AlOF. The reacting atom is one of the top Al atoms, chosen for its bonds to F. It starts with 4 F and 2 O as neighbours, of which 1 F is terminal. Only paths that hand the ligand to that atom were searched. A deeper search found a form 0.21 eV lower in r²SCAN+rVV10, from which no path was sought.", "series": [{"series": "On fluorides and fluorinated surfaces, HBr hands one Br to a metal atom, and leaves with one of the surface's halogen atoms", "what_changes": "the surface", "here": "amorphous AlOF"}, {"series": "On amorphous AlOF, a reagent hands one Br to one Al atom, and leaves with one of the surface's halogen atoms", "what_changes": "the reagent", "here": "HBr"}, {"series": "On amorphous AlOF, HL hands one L to one Al atom, and leaves with one of the surface's halogen atoms", "what_changes": "the ligand L", "here": "Br"}], "method": {"slab": "The slab is the lowest of 16 melts that were quenched within about 25 ps by the learned potential PET-MAD with D3(BJ). Both its sides were relaxed in r²SCAN+rVV10 before its lowest atoms were held. For this record DFT relaxed all but the 50 held atoms of the slab's 108 (Al₃₆O₃₆F₃₆), in a periodic cell of 11.80 by 11.80 Å at 90° (1.39 nm²) that is 25 Å high.", "dft": "Plane-wave PAW DFT, with a cutoff of 570 eV (around which the plane waves fade out), the Γ point alone, Gaussian smearing of 0.02 eV and a dipole correction. Each gas is one molecule in a box, at the same cutoff. Structures were converged on r²SCAN+rVV10's own forces, to 0.03 eV/Å unless a doubt says otherwise, by our optimiser, in which a learned potential only chooses the next point. Each energy is then a single point with a search for lower electronic states, magnetic ones included. The values in HSE06-D3(BJ), rev-vdW-DF2, RPBE and ωB97M-V are such single points on r²SCAN+rVV10's structures, and not those methods' own minima or saddles. RPBE has no dispersion term, so can put a state that dispersion binds, as it does a large adsorbed molecule, far too high.", "search": "Paths were searched with the potential PET-MAD (PET-MAD-S 1.6, learned from r²SCAN without spin), with D3(BJ) added. From 15 choices of reacting atoms it relaxed 205 poses with the bonds half made, tried to climb from 34 of them to saddles, and drove the bonds from 20 other starts, and found 39 paths, repeats included. The choices were of these sorts: H goes to a terminal F of the same Al atom; H goes to a bridging F of the same Al atom; H goes to a terminal F that isn't bonded to that Al atom; H goes to a bridging F that isn't bonded to that Al atom. 3 of the lowest paths were then tried in DFT. The record gives one that runs downhill from the gas if there is one, and otherwise the lowest, preferring those without side reactions. Each saddle has a negative curvature in DFT, and was followed down on both sides. A lower path, or another reaction altogether, may exist. Any barrier between the gas and the path's start wasn't searched for in DFT. Where a path's products lie above its saddle, it was ranked mostly by their energy in the potential. The potential also searched for deeper bound states, from about 30 starts in which the ligand had already passed. In r²SCAN+rVV10, none had a rise to the products over 0.1 eV above the path's largest.", "zero_point_terms": "They are harmonic, from the vibrations of 10 atoms at and around the reacting bonds, with all the others held.", "warnings": "The optimiser's points go through the program's interface for dynamics, which can warn of a trajectory's energy whenever the search jumps to an unrelated structure. A real change of electronic state at a given structure shows against its single point, and is then listed as a doubt."}, "known_errors": ["This sort missed our check against the temperatures at which chlorosilanes begin to exchange Cl for F on fluoride powders, which tests only an order. Over 14 cases, the path's highest point over the free reagent in r²SCAN+rVV10 put 16 of 22 like pairs (73%) in the measured order, where the mark was 75% and chance gives 50%. No other reagent or sort of surface was tested. Si(CH₃)₄, which doesn't react, lay above SiCl₄ on 5 of the 5 fluorides that have both values, where the mark was 5 of 6. No single step's measured barrier was found.", "A search with twice the effort and another seed led DFT to a highest saddle or a product over 0.1 eV lower in 8 of 28 repeated cases (by up to 1.19 eV), and to another sort of outcome in 3. On bare oxides alone, it found a lower one in 4 of 7. A finer k-mesh changed 14 cases' energies by 0.003 eV on average (0.4% of their mean size), and by at most 0.01.", "Molecules and crystals passed our check of the changes between like cases, against measured or tabulated enthalpies, which include the vibrations that these energies lack. r²SCAN+rVV10's mean errors, with their shares of the enthalpies' mean size, were 0.17 eV (5%) for 19 sublimations of halides, 0.10 eV (9%) for 13 gaseous dimers and adducts, 0.31 eV (33%) for 9 gas reactions that each exchange two to four F for Cl (half of it from InF₃ alone) and 0.33 eV (35%) for 4 reactions that form gaseous acetylacetonates. In the first two groups its values mostly lie above the enthalpies. On r²SCAN+rVV10's structures the four shares were 4, 8, 50 and 52% in HSE06-D3(BJ); 11, 10, 39 and 46% in rev-vdW-DF2; 43, 42, 41 and 53% in RPBE; 4, 5, 35 and 24% in ωB97M-V.", "Energies are electronic ones, extrapolated to no smearing, with no zero-point, thermal or entropy terms and no spin–orbit coupling. They hold for this slab and coverage, and the slab's size wasn't varied for this case."], "doubts": ["An amorphous surface has many unlike sites, and this is one site of one small model.", "Some of these results are doubtful; see the notes after them."], "reacting_bonds": {"site_and_mechanism": "H goes to a bridging F of the same Al atom", "bonds_to_form": ["Br110–Al1", "H109–F57"], "bonds_to_break": ["H109–Br110"], "bonds_free_to_break_or_stay": ["F57–Al1"]}, "outcome": "One saddle was found on the path. The step's largest rise is from the adsorbed complex to the products apart.", "values": [{"quantity": "barrier", "definition": "The energy of the saddle less that of the adsorbed complex. The path itself starts 0.45 eV above the latter, and no barrier between those two was calculated.", "eV": {"r²SCAN+rVV10": 0.81, "HSE06-D3(BJ)": 0.79, "rev-vdW-DF2": 0.73, "RPBE": 0.63, "ωB97M-V": 0.77}, "agreement": "The slab's 4 methods with dispersion span 0.08 eV, or 10% of r²SCAN+rVV10's value.", "zero_point_term_to_add_eV": {"r²SCAN+rVV10": 0.01}}, {"quantity": "saddle's energy from the gas", "definition": "The energy of the saddle less that of the reactants apart. It's negative where the saddle lies below the gas's level.", "eV": {"r²SCAN+rVV10": 0.17, "HSE06-D3(BJ)": 0.18, "rev-vdW-DF2": 0.27, "RPBE": 0.82, "ωB97M-V": 0.23}, "agreement": "The slab's 4 methods with dispersion agree on the sign, and span 0.10 eV, or 59% of r²SCAN+rVV10's value. RPBE, without dispersion, has the same sign as r²SCAN+rVV10.", "zero_point_term_to_add_eV": {"r²SCAN+rVV10": 0.07}}, {"quantity": "reverse barrier", "definition": "The energy of the saddle less that of the path's end.", "eV": {"r²SCAN+rVV10": 0.02, "HSE06-D3(BJ)": 0.06, "rev-vdW-DF2": 0.01, "RPBE": 0.02, "ωB97M-V": 0.07}, "agreement": "The slab's 4 methods with dispersion span 0.06 eV.", "zero_point_term_to_add_eV": {"r²SCAN+rVV10": -0.02}}, {"quantity": "largest rise", "definition": "Each method's own largest rise from one state to a later one, between the reactants and the products, among the states that it calculated. In r²SCAN+rVV10 it's from the adsorbed complex to the products apart.", "eV": {"r²SCAN+rVV10": 1.0, "HSE06-D3(BJ)": 0.79, "rev-vdW-DF2": 0.81, "RPBE": 0.82, "ωB97M-V": 0.83}, "agreement": "The slab's 4 methods with dispersion span 0.21 eV, or 21% of r²SCAN+rVV10's value.", "zero_point_term_to_add_eV": {"r²SCAN+rVV10": -0.02}}, {"quantity": "adsorption energy", "definition": "The energy of the adsorbed complex less that of the reactants apart. It's negative where the gas binds, before it reacts. Only places near the reacting sites were searched.", "eV": {"r²SCAN+rVV10": -0.64, "HSE06-D3(BJ)": -0.61, "rev-vdW-DF2": -0.45, "RPBE": 0.19, "ωB97M-V": -0.54}, "agreement": "The slab's 4 methods with dispersion agree on the sign, and span 0.19 eV, or 30% of r²SCAN+rVV10's value. RPBE, without dispersion, has the opposite sign to r²SCAN+rVV10.", "zero_point_term_to_add_eV": {"r²SCAN+rVV10": 0.06}}, {"quantity": "reaction energy", "definition": "The energy of the products apart less that of the reactants apart. It's negative where the step releases energy. The surface after was relaxed from this path's end, and may not be in its lowest form.", "eV": {"r²SCAN+rVV10": 0.36, "HSE06-D3(BJ)": 0.17, "rev-vdW-DF2": 0.36, "RPBE": 0.49, "ωB97M-V": 0.3}, "agreement": "The slab's 4 methods with dispersion agree on the sign, and span 0.19 eV, or 53% of r²SCAN+rVV10's value. RPBE, without dispersion, has the same sign as r²SCAN+rVV10.", "zero_point_term_to_add_eV": {"r²SCAN+rVV10": 0.04}}, {"quantity": "reaction energy before anything leaves", "definition": "The energy of the path's end less that of the reactants apart.", "eV": {"r²SCAN+rVV10": 0.15, "HSE06-D3(BJ)": 0.12, "rev-vdW-DF2": 0.26, "RPBE": 0.8, "ωB97M-V": 0.16}, "agreement": "The slab's 4 methods with dispersion agree on the sign, and span 0.14 eV, or 93% of r²SCAN+rVV10's value. RPBE, without dispersion, has the same sign as r²SCAN+rVV10.", "zero_point_term_to_add_eV": {"r²SCAN+rVV10": 0.09}}, {"quantity": "desorption energy of what leaves", "definition": "The energy of the products apart less that of the path's end. It includes the surface's relaxation afterwards, and no barrier to it was searched for.", "eV": {"r²SCAN+rVV10": 0.21, "HSE06-D3(BJ)": 0.05, "rev-vdW-DF2": 0.09, "RPBE": -0.31, "ωB97M-V": 0.13}, "agreement": "The slab's 4 methods with dispersion agree on the sign, and span 0.16 eV, or 76% of r²SCAN+rVV10's value. RPBE, without dispersion, has the opposite sign to r²SCAN+rVV10.", "zero_point_term_to_add_eV": {"r²SCAN+rVV10": -0.05}}, {"quantity": "reaction energy once the surface has settled", "definition": "The same equation's energy, with the surface after in the lowest form that a separate search found for the ligand on that atom. It was relaxed by DFT, at a cutoff of 570 eV throughout, and no path to it was calculated. This record's doubts don't cover that form. It counts from the lower form of the starting surface, and not from the path's own. In that form, 1 of the surface's own O has changed site. That state's energy includes this, on which the methods can differ much. Any moves count from a rebuilt surface, 0.21 eV below the prepared one in r²SCAN+rVV10, in which the Al atom has 4 F and 2 O as neighbours. An O and an F have also traded sites about 5 Å from that atom, which gives 0.05 eV of that gain.", "eV": {"r²SCAN+rVV10": 0.27, "rev-vdW-DF2": 0.33, "RPBE": 0.45, "HSE06-D3(BJ)": 0.11, "ωB97M-V": 0.25}, "agreement": "The slab's 4 methods with dispersion agree on the sign, and span 0.22 eV, or 81% of r²SCAN+rVV10's value. RPBE, without dispersion, has the same sign as r²SCAN+rVV10."}], "rate_constants": {"about": "log₁₀ of rates in s⁻¹ over one saddle at one site, by harmonic transition-state theory. Each takes its method's energies, and r²SCAN+rVV10's quantum vibrations of the atoms that the zero-point terms cover, with those under 50 cm⁻¹ raised to that. The spread is that of the methods with dispersion. It isn't the whole error, since tunnelling, other paths, anharmonic motion and the other atoms' entropy are left out. None is given where a barrier is too low for the theory, or from a molecule that the method binds by under 3kT. They haven't been checked against measurements, and aren't rates of growth or etching.", "tables": [{"of": "From the gas over the saddle. It's for a free site and an ideal gas at 1 Torr, and holds while adsorbed molecules mostly desorb again. None is given where they would mostly fill the site. The products lie above this saddle, so the whole step can be far slower.", "rates": [{"celsius": 150, "log10_per_second": {"r²SCAN+rVV10": -1.0, "HSE06-D3(BJ)": -1.1, "rev-vdW-DF2": -2.2, "RPBE": -8.7, "ωB97M-V": -1.7}, "spread_in_decades": 1.2}, {"celsius": 250, "log10_per_second": {"r²SCAN+rVV10": -0.4, "HSE06-D3(BJ)": -0.5, "rev-vdW-DF2": -1.4, "RPBE": -6.7, "ωB97M-V": -1.0}, "spread_in_decades": 1.0}, {"celsius": 350, "log10_per_second": {"r²SCAN+rVV10": 0.0, "HSE06-D3(BJ)": -0.1, "rev-vdW-DF2": -0.9, "RPBE": -5.3, "ωB97M-V": -0.5}, "spread_in_decades": 0.9}]}, {"of": "From the adsorbed complex over the saddle. The molecule can desorb instead, so this doesn't rank gases by how readily they react. The products lie above this saddle, so the whole step can be far slower.", "rates": [{"celsius": 150, "log10_per_second": {"r²SCAN+rVV10": 2.5, "HSE06-D3(BJ)": 2.7, "rev-vdW-DF2": 3.4, "RPBE": null, "ωB97M-V": 2.9}, "spread_in_decades": 0.9}, {"celsius": 250, "log10_per_second": {"r²SCAN+rVV10": 4.3, "HSE06-D3(BJ)": 4.5, "rev-vdW-DF2": 5.1, "RPBE": null, "ωB97M-V": 4.7}, "spread_in_decades": 0.8}, {"celsius": 350, "log10_per_second": {"r²SCAN+rVV10": 5.6, "HSE06-D3(BJ)": 5.7, "rev-vdW-DF2": 6.3, "RPBE": null, "ωB97M-V": 5.9}, "spread_in_decades": 0.7}]}]}, "states": {"about": "All of these are r²SCAN+rVV10's, unless a key names another method. An atom's number is its place in the cell, and a bonded neighbour is any atom within about 1.3 times the sum of the covalent radii, which at a saddle can be a mere contact. Energies count from the surface before the step, with any arriving gas far away. An imaginary wavenumber is from DFT's curvature along a direction that the optimiser's model gave, so its size is a lower limit. Stiff vibrations are the harmonic ones above 1300 cm⁻¹, of the atoms around the reacting bonds alone. A slab's gap and edges are those of the whole thin slab at its k-points, surface states and underside included, so they aren't the material's own. Where a molecule has no bound empty level, its LUMO is a state of its box. The dipole is the whole cell's, and is positive where its positive end is on top. A bond is called parted once it's over a fifth longer than at first, so its atoms can still be bonded neighbours.", "in_order": [{"state": "the surface before the step", "is": "a minimum", "lengths_Å": {"F57–Al1": 2.08}, "bonded_neighbours_Å": {"Al1": "F51 1.69, F59 1.93, F38 1.98, F57 2.08, O92 1.82, O83 1.91", "F57": "Al3 1.75, Al1 2.08"}, "bader_charges_e": {"Al1": 2.63, "F57": -0.89}, "gap_eV": {"r²SCAN+rVV10": 4.65, "HSE06-D3(BJ)": 5.74}, "band_edges_from_the_vacuum_eV": {"r²SCAN+rVV10": {"highest_filled": -7.95, "lowest_empty": -3.31}, "HSE06-D3(BJ)": {"highest_filled": -8.81, "lowest_empty": -3.07}}, "dipole_e_Å": -0.02}, {"state": "the arriving gas", "is": "a molecule of HBr", "lengths_Å": {"H109–Br110": 1.42}, "stiff_vibrations_per_cm": [2637], "bonded_neighbours_Å": {"H109": "Br110 1.42", "Br110": "H109 1.42"}, "bader_charges_e": {"H109": 0.13, "Br110": -0.13}, "homo_lumo_gap_eV": {"r²SCAN+rVV10": 6.8, "HSE06-D3(BJ)": 7.32}}, {"state": "the adsorbed complex", "is": "a minimum off the path, the lowest that was found with the gas whole, which may lie at another site", "energy_eV": -0.64, "lengths_Å": {"H109–Br110": 1.47, "Br110–Al29": 2.74, "H109–F56": 1.61}, "stiff_vibrations_per_cm": [2105], "bonded_neighbours_Å": {"Al29": "O73 1.72, O78 1.82, O86 1.89, O91 1.90, Br110 2.74", "F56": "Al30 1.68", "H109": "Br110 1.47", "Br110": "H109 1.47, Al29 2.74"}, "bader_charges_e": {"Al29": 2.57, "F56": -0.84, "H109": 0.31, "Br110": -0.3, "sum over the atoms from the gas": 0.01}, "gap_eV": {"r²SCAN+rVV10": 4.68, "HSE06-D3(BJ)": 5.77}, "dipole_e_Å": 0.26, "other_bonds_since_the_reactants": "Al29–Br110 formed"}, {"state": "the path's start", "is": "a minimum", "energy_eV": -0.18, "lengths_Å": {"Br110–Al1": 4.09, "H109–F57": 3.62, "H109–Br110": 1.42, "F57–Al1": 2.08}}, {"state": "the saddle", "is": "a saddle", "energy_eV": 0.17, "lengths_Å": {"Br110–Al1": 2.61, "H109–F57": 1.02, "H109–Br110": 1.86, "F57–Al1": 3.54}, "angles_deg": {"H109–Br110–Al1": 90, "F57–Al1–Br110": 51, "Br110–H109–F57": 145, "Al1–F57–H109": 62}, "imaginary_wavenumber_per_cm": 44, "stiff_vibrations_per_cm": [2315], "bonded_neighbours_Å": {"Al1": "F51 1.75, F59 1.97, F38 1.98, O92 1.85, O83 1.86, Br110 2.61", "F57": "H109 1.02, Al3 1.99", "H109": "F57 1.02, Br110 1.86", "Br110": "H109 1.86, Al1 2.61, Al3 2.90"}, "bader_charges_e": {"Al1": 2.61, "F57": -0.81, "H109": 0.65, "Br110": -0.67}, "gap_eV": {"r²SCAN+rVV10": 4.69, "HSE06-D3(BJ)": 5.78}, "dipole_e_Å": 0.02, "other_bonds_since_the_reactants": "Al3–Br110 formed"}, {"state": "the path's end", "is": "a minimum", "energy_eV": 0.15, "lengths_Å": {"Br110–Al1": 2.71, "H109–F57": 0.97, "H109–Br110": 2.02, "F57–Al1": 3.75}, "stiff_vibrations_per_cm": [3096], "bonded_neighbours_Å": {"Al1": "F51 1.72, F59 1.96, F38 1.98, O92 1.83, O83 1.85, Br110 2.71", "F57": "H109 0.97, Al3 2.25", "H109": "F57 0.97", "Br110": "Al3 2.57, Al1 2.71"}, "bader_charges_e": {"Al1": 2.61, "F57": -0.8, "H109": 0.7, "Br110": -0.72}, "gap_eV": {"r²SCAN+rVV10": 4.7, "HSE06-D3(BJ)": 5.79}, "dipole_e_Å": 0.04, "other_bonds_since_the_reactants": "Al3–Br110 formed, and Al3–F57 parted"}, {"state": "the surface after the step", "is": "a minimum", "lengths_Å": {"Br110–Al1": 2.75}, "bonded_neighbours_Å": {"Al1": "F51 1.72, F38 1.92, F59 1.96, O92 1.84, O83 1.85, Br110 2.75", "Br110": "Al3 2.35, Al1 2.75"}, "bader_charges_e": {"Al1": 2.61, "Br110": -0.78}, "gap_eV": {"r²SCAN+rVV10": 4.67, "HSE06-D3(BJ)": 5.76}, "band_edges_from_the_vacuum_eV": {"r²SCAN+rVV10": {"highest_filled": -8.01, "lowest_empty": -3.34}, "HSE06-D3(BJ)": {"highest_filled": -8.85, "lowest_empty": -3.09}}, "dipole_e_Å": -0.07, "other_bonds_since_the_reactants": "Al3–Br110 formed"}, {"state": "the leaving gas", "is": "a molecule of HF", "lengths_Å": {"H109–F57": 0.92}, "stiff_vibrations_per_cm": [4093], "bonded_neighbours_Å": {"F57": "H109 0.92", "H109": "F57 0.92"}, "bader_charges_e": {"F57": -0.72, "H109": 0.72}, "homo_lumo_gap_eV": {"r²SCAN+rVV10": 9.74, "HSE06-D3(BJ)": 10.74}}]}, "structures": {"about": "Positions in Å of the reacting groups and the atoms that hold them, with the vacuum along +z. The minima and saddles are r²SCAN+rVV10's. The slab is periodic in its plane, so two bonded atoms may be printed a cell apart.", "the path's start": "Al1 8.33 4.42 13.28; Al3 8.19 7.26 13.66; F38 10.29 4.72 13.23; F51 8.61 2.90 13.99; F57 8.66 5.93 14.68; F59 6.55 4.73 13.94; O83 7.48 3.70 11.73; O92 8.26 5.95 12.30; H109 7.45 4.97 17.96; Br110 7.50 3.75 17.23", "the saddle": "Al1 8.30 4.27 13.25; Al3 8.28 7.36 13.67; F38 10.26 4.55 13.21; F51 8.51 2.62 13.79; F57 10.13 7.10 14.35; F59 6.45 4.64 13.82; O83 7.51 3.71 11.66; O92 8.32 5.95 12.47; H109 9.88 6.39 15.04; Br110 8.54 5.26 15.66", "the path's end": "Al1 8.31 4.29 13.23; Al3 8.25 7.32 13.70; F38 10.26 4.59 13.24; F51 8.53 2.70 13.84; F57 10.41 7.20 14.31; F59 6.47 4.65 13.83; O83 7.51 3.71 11.66; O92 8.32 5.94 12.44; H109 10.17 6.62 15.05; Br110 8.51 5.60 15.60"}, "notes_on_the_results": {"doubts": ["The path's start lies 0.45 eV above the adsorbed complex. No path up to it was converged, so a higher saddle may lie there.", "In the adsorbed complex, from which the barrier counts, the gas is bonded to Al29 and not to the reacting site. It binds there by 0.64 eV in r²SCAN+rVV10, so much of that value may be its release, and not the reaction's own barrier.", "This path leaves the surface 0.30 eV above its lowest form, so its reaction energy, and any rise to its products, overstate what the exchange has to cost from this start."]}, "run_times": ["search for a molecule's low forms with the learned potential OrbMol-v2, 2 runs (2 atoms): 9 to 16 s each on 8 vCPUs (AMD EPYC).", "search for the step's paths with the learned potential PET-MAD and D3(BJ) (110 atoms): 5,617 s on 16 vCPUs (AMD EPYC).", "r²SCAN+rVV10 relaxation, with the learned potential PET-MAD choosing the steps, 20 runs (108 to 110 atoms): 33 to 246 s each on 16 vCPUs (AMD EPYC, Intel Xeon, Intel Xeon 6975P-C).", "r²SCAN+rVV10 single point, with a search for lower electronic states, 23 runs (108 to 110 atoms): 39 to 262 s each on 16 vCPUs (AMD EPYC, AMD EPYC 9755, Intel Xeon, Intel Xeon 6975P-C).", "r²SCAN+rVV10 relaxation of a molecule in the DFT code, with the learned potential PET-MAD choosing the steps, 3 runs (2 atoms): 12 to 60 s each on 8 vCPUs (AMD EPYC, Intel Xeon).", "r²SCAN+rVV10 single point of a molecule in the DFT code, with a search for lower electronic states, 5 runs (2 atoms): 13 to 36 s each on 8 vCPUs (AMD EPYC, AMD EPYC 9755).", "r²SCAN+rVV10 search for saddles and their ends in the DFT code, with the learned potential PET-MAD choosing the steps (110 atoms): 1,118 s on 16 vCPUs (Intel Xeon).", "rev-vdW-DF2 single point of a molecule in the DFT code, with a search for lower electronic states, 4 runs (2 atoms): 14 to 19 s each on 8 vCPUs (AMD EPYC).", "RPBE single point of a molecule in the DFT code, with a search for lower electronic states, 4 runs (2 atoms): 8 to 9 s each on 8 vCPUs (AMD EPYC).", "HSE06-D3(BJ) single point of a molecule in the DFT code, with a search for lower electronic states, 4 runs (2 atoms): 13 to 21 s each on 8 vCPUs (AMD EPYC).", "ωB97M-V single point of a molecule in the DFT code, with a search for lower electronic states, 4 runs (2 atoms): 32 to 66 s each on 8 vCPUs (AMD EPYC).", "rev-vdW-DF2 single point, with a search for lower electronic states, 3 runs (108 atoms): 34 to 76 s each on 16 vCPUs (AMD EPYC, AMD EPYC 9755, Intel Xeon).", "RPBE single point, with a search for lower electronic states, 3 runs (108 atoms): 20 to 40 s each on 16 vCPUs (AMD EPYC, AMD EPYC 9755).", "HSE06-D3(BJ) single point, with a search for lower electronic states (108 atoms): 215 s on 16 vCPUs (Intel Xeon).", "ωB97M-V single point, with a search for lower electronic states (108 atoms): 894 s on 16 vCPUs (Intel Xeon).", "rev-vdW-DF2 single points on 4 structures in the DFT code, with a search for lower electronic states (110 atoms): 256 s on 16 vCPUs (Intel Xeon).", "RPBE single points on 4 structures in the DFT code, with a search for lower electronic states (110 atoms): 123 s on 16 vCPUs (Intel Xeon).", "HSE06-D3(BJ) single points on 4 structures in the DFT code, with a search for lower electronic states (110 atoms): 52 s on one H100.", "ωB97M-V single points on 4 structures in the DFT code, with a search for lower electronic states (110 atoms): 94 s on one H100.", "r²SCAN+rVV10 force constants by finite differences in the DFT code, 5 runs (108 to 110 atoms): 604 to 779 s each on 16 vCPUs (AMD EPYC, Intel Xeon).", "r²SCAN+rVV10 force constants by finite differences in the DFT code, 2 runs (2 atoms): 31 to 41 s each on 8 vCPUs (AMD EPYC).", "search for bound states with the learned potential PET-MAD and D3(BJ) (110 atoms): 335 s on 16 vCPUs (AMD EPYC).", "search for low forms with the learned potential PET-MAD and D3(BJ), 5 runs (104 to 108 atoms): 683 to 4,035 s each on 16 vCPUs (AMD EPYC, Intel Xeon).", "search for low forms with the learned potential PET-MAD and D3(BJ) (108 atoms): 3,454 s on 32 vCPUs (AMD EPYC).", "HSE06-D3(BJ) single point, with a search for lower electronic states, 2 runs (108 atoms): 13 to 15 s each on one H100.", "ωB97M-V single point, with a search for lower electronic states, 2 runs (108 atoms): 28 to 32 s each on one H100.", "r²SCAN+rVV10 relaxation of a molecule in the DFT code, with the learned potential OrbMol-v2 choosing the steps, 2 runs (2 atoms): 12 to 13 s each on 16 vCPUs (AMD EPYC)."]}